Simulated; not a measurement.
{"formula": "HfSb2", "space_group": "P4/nmm", "property": "orbital make-up of the electronic states", "method": {"name": "r²SCAN, with Löwdin's projections of the states", "program": "our DFT code", "known_error": "In our tests on 61 crystals, our DFT code and VASP agreed within 0.05 eV on a centre and 1 point on a share nine times in ten, but another choice of orbitals often changes a share by 10 to 60% of itself, and typically moves a centre by 0.1 eV, or by 0.3 for an early metal's d and 0.7 for a metal's p."}, "notes": ["Our DFT code projects the states on free atoms' orbitals, made orthogonal by Löwdin's method, and our own script averages over energy, so counts and shares are approximate.", "A shell's centre is the mean energy of the middle 80% of its filled states, over all its element's atoms, and its marks are the means around their 10% and 90% points. Its count includes its share of the bonds, so a formally empty shell has one too.", "Energies are from the Fermi level, and states are counted down to −17 eV. A shell may have gaps between its marks, so its centre is a mean and needn't be a level. Weight in a distant band can pull a mark far out, and the centre too.", "Densities of states are of both spins, and are converged to about 5%, except beside narrow peaks and in dips. Those at the Fermi level are averaged over about 0.1 eV, so beside a steep edge they take in its tail.", "The rest of the states lies in shells that aren't named, such as most elements' outer s, or in no orbital, as between the atoms. Most metals' empty p shells aren't projected on, so their neighbours' counts and shares take in part of that weight.", "These states are calculated without spin–orbit coupling, which would split Hf 5d and Sb 5p.", "The remaining notes are on the crystal's structure and ground state.", "A real form can lie above another if it is made at high pressure or temperature. DFT can also misrank two forms, as r²SCAN puts rutile above anatase, and hcp Co above bcc."], "structure": {"origin_choice": 2, "cell": {"a": 4.122, "c": 8.552}, "sites": [["Hf", "2c", 0.25, 0.25, 0.2654], ["Sb", "2a", 0.75, 0.25, 0], ["Sb", "2c", 0.25, 0.25, 0.6167]], "relaxed_in": "r²SCAN", "starting_structure": "a calculated one from the Materials Project"}, "values": {"filled_shells": {"Hf 5d": {"electrons_per_atom": 3.1, "centre_eV": -2.63, "lower_mark_eV": -7.8, "upper_mark_eV": -0.7}, "Sb 5s": {"electrons_per_atom": 1.6, "centre_eV": -9.59, "lower_mark_eV": -12.4, "upper_mark_eV": -4.7}, "Sb 5p": {"electrons_per_atom": 3.4, "centre_eV": -3.36, "lower_mark_eV": -7.5, "upper_mark_eV": -1.0}}, "states_at_the_fermi_level_per_eV_per_atom": 0.37, "mean_states_per_eV_per_atom_in_ranges_from_the_fermi_level": {"−1.5 to 0 eV": 0.52, "−0.3 to 0 eV": 0.35, "0 to 0.3 eV": 0.33, "0 to 1.5 eV": 0.33}, "shares_at_the_fermi_level_percent": {"Sb 5p": 50, "Hf 5d": 38, "Sb 5s": 6, "the rest": 6}, "states_at_the_fermi_level_per_eV_per_atom_of_its_element": {"Hf 5d": 0.42, "Sb 5s": 0.034, "Sb 5p": 0.28}}, "ground_state": {"method": "r²SCAN", "program": "our DFT code", "energy_above_hull_meV_per_atom": 69, "magnetic_order": "none"}, "notes_on_the_results": {"notes": ["Within 1.5 eV of the Fermi level the density of states, per eV and atom and averaged over about 0.1 eV, is highest (0.84) at −1.30 eV. Within 1.5 eV of the Fermi level it is lowest (0.21) at +0.45 eV.", "The remaining notes are on the crystal's structure and ground state.", "The crystal lies 69 meV per atom above another structure of this formula, a measured one (COD 1540270) in space group Pnnm."]}, "run_times": {"this_property": ["Our DFT code, r²SCAN single point with density of states (6 atoms, 324 k-points, 2,048-point k-mesh for the density of states): 40 s on 4 vCPUs (AMD EPYC)."]}}